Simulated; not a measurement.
{"formula": "Ba2MgMoO6", "space_group": "Fm-3m", "property": "vacancy", "of": {"defect": "O vacancy", "charge": 0}, "method": {"name": "r²SCAN supercell, relaxed in a fixed cell", "program": "dft", "known_error": "In 25 pure metals the vacancy's energy was 0.3 eV from the measured one on average and up to 1.1 eV off, and O's in twelve oxides 0.8 eV and up to 1.9; no alloy or metallic compound was checked, and of magnetic compounds only two oxides, whose O vacancies were 0.3 and 0.9 eV too high."}, "notes": ["It is in a supercell of 80 atoms that repeats every 11.5 Å.", "In the compound the chemical potential of O is at most its element's, and wherever it is lower, the vacancy costs less by as much.", "This functional tends to spread electrons that may really be localised, with a distortion and a deep level, and no starting structure was made to localise a single one.", "Only the neutral defect was calculated, though in a crystal with a gap a charged one may cost less.", "The remaining notes are on the crystal's structure and ground state.", "The gap in r²SCAN is typically 20 to 30% too narrow, by our tests."], "caution": "Some of these results are doubtful; see the notes after them.", "structure": {"cell": {"a": 8.098}, "sites": [["Ba", "8c", 0.25, 0.25, 0.25], ["Mg", "4a", 0, 0, 0], ["Mo", "4b", 0.5, 0.5, 0.5], ["O", "24e", 0.2618, 0, 0]], "relaxed_in": "r²SCAN", "starting_structure": "a calculated one from the Materials Cloud three-dimensional crystals database, as copied in the data set Massive Atomic Diversity"}, "values": {"formation_energy_with_its_atom_put_in_its_element_eV": 4.94, "the_same_with_no_atom_moved_eV": 6.32, "element_as": "O₂ molecules", "change_of_net_moment_muB": null}, "ground_state": {"method": "r²SCAN", "program": "dft", "energy_above_hull_meV_per_atom": 0, "magnetic_order": "none"}, "notes_on_the_results": {"notes": ["Relaxing moves the nearest atoms: 1 Mo by 0.27 Å outwards; 1 Mg by 0.21 Å outwards.", "It has no moment. A state with 0.8 μB lies 0.07 eV lower in this cell. It was set aside, since it lies higher once each has its estimated correction for band filling. That estimate is rough for such a vacancy, so its moment is unsure. The crystal's gap in r²SCAN is 2.50 eV, and the vacancy leaves 2.0 electrons in the conduction band or near it. Electrons or holes crowd the band of so small a cell, and an estimate of that, 0.42 eV, has been taken off the energy. Even so, the vacancy's energy can lie 0.5 eV from a lone one's.", "One O lies 8.1 Å away, about as far as the supercell reaches, yet its bond to one Mg, which is 6.0 Å from the defect, goes from 2.12 to 2.01 Å. So the distortion may be that of the defect and its copies together, and a lone one's may differ. A learned potential (PET-OMat) gave DFT its first guess, and found no other low minimum by pushing the atoms around this vacancy."]}, "run_times": {"this_property": ["The learned potential PET-OMat, relaxations of a supercell with a vacancy (79 atoms, 1 defect position): 40 s on 16 vCPUs (Intel Xeon).", "r²SCAN relaxation in a fixed cell, 3 runs (2×2×2 k-mesh): from 21 s (80 atoms, 5 steps) to 45 s (79 atoms, spin-polarised, 7 steps) on 16 vCPUs (AMD EPYC), summing to 88 s.", "r²SCAN single point, 3 runs (79 atoms): from 20 s (16 k-points) to 31 s (2×2×2 k-mesh, spin-polarised) on 16 vCPUs (AMD EPYC), summing to 78 s.", "r²SCAN single point, 3 runs: from 5 s (10 atoms, 4×4×4 k-mesh) to 34 s (79 atoms, 2×2×2 k-mesh) on 4 vCPUs (AMD EPYC), summing to 45 s.", "Together these used 58 vCPU-minutes.", "Its runs, timed or not, include those on the perfect crystal, but not any shared ones behind its element's energy."]}}